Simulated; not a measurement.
{"material": "CuZn(110) on ReB₂(10−10) (rhenium diboride structure)", "family": "metal films on borides", "design": {"metal": "CuZn(110)", "substrate": "ReB2(10-10)"}, "interface": "CuZn(110) on ReB₂(10−10) (rhenium diboride structure)", "metal_structure": "caesium chloride", "model": "A clean film on a clean face, at 0 K. It is strained to a common cell with at least six of its atoms to a layer, and never to a smaller one or a multiple of that, even where the two lattices match, so it usually meets the face at many different sites. The work of adhesion is the work to part them, or twice the metal's surface energy if that is less. The contact angle follows from it by the Young–Dupré equation.", "method": "r²SCAN+rVV10 with PAW at 450 eV, in the DFT code. The learned potential PET-MAD searched for the face's reconstruction and the film's placing, and DFT relaxed the lowest that it found, with the ceramic's lower half held and the film's outer layers rigid. There is no dipole correction. Each material's crystal and surface energy, and an insulator's band edges, were calculated once beforehand, and aren't among this design's timed runs.", "check_against_measurements": {"summary": "The work of adhesion was compared with published wetting, mostly read at second hand (Samsonov 1973, Passerone 2006 and 2007, and others). Nearly all is of liquid drops, whose works were divided by 0.78, the median ratio of the liquids' measured tensions to the calculated surface energies. On 18 pairs, changes were 1.21 J/m² off, against 1.36 for predicting none. All 18 were calculated to wet fully, though 13 were measured at over 90°, perhaps on oxidised faces. Each value is then twice the metal's surface energy, whatever the substrate. With one disputed pair, Cu on TiB₂, the method is no better than predicting no change. The height is unchecked. Those pairs are all on TiB₂, ZrB₂ and HfB₂, so the other borides are unchecked, as are films of Sb, Bi and compounds.", "properties": {"work of adhesion": {"bar": "missed, with an error in a change of 1.21 J/m² where at most 0.45 was allowed, and 55% of signs right where 80% were needed", "least_change_taken_as_resolved": "1.3 J/m²"}}}, "warnings": ["The film is perfectly ordered, and none of its elements is let gather at a face. Its contact angle is only formal."], "work_of_adhesion_J_per_m2": 3.23, "work_to_part_J_per_m2": 3.82, "work_to_part_before_sides_relax_J_per_m2": 4.13, "work_to_part_by_PET_MAD_J_per_m2": 3.2, "given_back_as_sides_relax_J_per_m2": {"film": 0.15, "ceramic": 0.16}, "contact_angle_degrees": 0, "metal_surface_energy_J_per_m2": 1.61, "ceramic_surface_energy_mean_of_both_faces_J_per_m2": 3.74, "first_layer_above_highest_ceramic_atom_angstrom": 1.86, "first_layer_to_nearest_ceramic_atom": {"Cu–Re": {"least_angstrom": 2.58, "mean_angstrom": 2.64, "film_atoms": 9, "film_atoms_near_the_least": 9, "near_means_within_angstrom": 0.35}, "Cu–B": {"least_angstrom": 2.23, "mean_angstrom": 2.33, "film_atoms": 9, "film_atoms_near_the_least": 8, "near_means_within_angstrom": 0.35}, "Zn–Re": {"least_angstrom": 2.56, "mean_angstrom": 2.66, "film_atoms": 9, "film_atoms_near_the_least": 9, "near_means_within_angstrom": 0.35}, "Zn–B": {"least_angstrom": 2.33, "mean_angstrom": 2.46, "film_atoms": 9, "film_atoms_near_the_least": 9, "near_means_within_angstrom": 0.35}}, "in_the_top_angstrom_of_a_cell_of_the_bare_face": "2 Re and 4 B", "area_angstrom2": 108.0, "film_principal_strains": [0.0475, -0.0407], "angle_as_laid_between_film_shortest_in_plane_bond_and_face_shortest_repeat_degrees": 0.0, "k_mesh": [4, 2, 1], "crystals": ["ReB₂ is indexed in P63/mmc, with a = 2.897 Å, c = 7.457 Å, as DFT relaxed it. It started from the Crystallography Open Database's entry 2310090, which PET-MAD relaxed first.", "CuZn is indexed in Pm-3m, with a = 2.906 Å, as DFT relaxed it. It started from the Crystallography Open Database's entry 9008814, which PET-MAD relaxed first."], "structure_relaxed_by_PET_MAD": {"cell_angstrom": [[0.0, 7.457, 0.0], [-14.486, 0.0, 0.0], [0.0, 0.0, 27.333]], "elements": ["Re", "Re", "Re", "Re", "Re", "B", "B", "B", "B", "B", "B", "B", "B", "B", "B", "Re", "Re", "Re", "Re", "Re", "B", "B", "B", "B", "B", "B", "B", "B", "B", "B", "Re", "Re", "Re", "Re", "Re", "B", "B", "B", "B", "B", "B", "B", "B", "B", "B", "Re", "Re", "Re", "Re", "Re", "B", "B", "B", "B", "B", "B", "B", "B", "B", "B", "Re", "Re", "Re", "Re", "Re", "B", "B", "B", "B", "B", "B", "B", "B", "B", "B", "Re", "Re", "Re", "Re", "Re", "B", "B", "B", "B", "B", "B", "B", "B", "B", "B", "Re", "Re", "Re", "Re", "Re", "B", "B", "B", "B", "B", "B", "B", "B", "B", "B", "Re", "Re", "Re", "Re", "Re", "B", "B", "B", "B", "B", "B", "B", "B", "B", "B", "Zn", "Zn", "Zn", "Zn", "Zn", "Zn", "Zn", "Zn", "Zn", "Cu", "Cu", "Cu", "Cu", "Cu", "Cu", "Cu", "Cu", "Cu", "Zn", "Zn", "Zn", "Zn", "Zn", "Zn", "Zn", "Zn", "Zn", "Cu", "Cu", "Cu", "Cu", "Cu", "Cu", "Cu", "Cu", "Cu", "Zn", "Zn", "Zn", "Zn", "Zn", "Zn", "Zn", "Zn", "Zn", "Cu", "Cu", "Cu", "Cu", "Cu", "Cu", "Cu", "Cu", "Cu", "Zn", "Zn", "Zn", "Zn", "Zn", "Zn", "Zn", "Zn", "Zn", "Cu", "Cu", "Cu", "Cu", "Cu", "Cu", "Cu", "Cu", "Cu"], "positions_angstrom": [[-11.588, 1.864, 5.502], [-8.69, 1.864, 5.502], [-5.793, 1.864, 5.502], [-2.896, 1.864, 5.502], [-14.485, 1.864, 5.502], [-11.588, 4.072, 5.5], [-8.69, 4.072, 5.5], [-5.793, 4.072, 5.5], [-2.896, 4.072, 5.5], [-14.485, 4.072, 5.5], [-11.588, 7.113, 5.502], [-8.69, 7.113, 5.502], [-5.793, 7.113, 5.502], [-2.896, 7.113, 5.502], [-14.485, 7.113, 5.502], [-10.14, 5.592, 6.213], [-7.242, 5.592, 6.213], [-4.345, 5.592, 6.213], [-1.448, 5.592, 6.213], [-13.037, 5.592, 6.213], [-10.139, 3.374, 6.113], [-7.242, 3.374, 6.113], [-4.345, 3.374, 6.113], [-1.447, 3.374, 6.113], [-13.036, 3.374, 6.113], [-10.139, 0.354, 6.113], [-7.242, 0.354, 6.113], [-4.345, 0.354, 6.113], [-1.447, 0.354, 6.113], [-13.036, 0.354, 6.113], [-10.14, 1.864, 7.865], [-7.243, 1.864, 7.865], [-4.346, 1.864, 7.865], [-1.448, 1.864, 7.865], [-13.037, 1.864, 7.865], [-10.14, 4.079, 7.872], [-7.243, 4.079, 7.872], [-4.346, 4.079, 7.872], [-1.448, 4.079, 7.872], [-13.037, 4.079, 7.872], [-10.14, 7.106, 7.872], [-7.243, 7.106, 7.872], [-4.346, 7.106, 7.872], [-1.448, 7.106, 7.872], [-13.037, 7.106, 7.872], [-11.589, 5.593, 8.704], [-8.692, 5.593, 8.704], [-5.794, 5.593, 8.704], [-2.897, 5.593, 8.704], [0.0, 5.593, 8.704], [-11.589, 3.37, 8.704], [-8.692, 3.37, 8.704], [-5.794, 3.37, 8.704], [-2.897, 3.37, 8.704], [0.0, 3.37, 8.704], [-11.589, 0.358, 8.704], [-8.692, 0.358, 8.704], [-5.794, 0.358, 8.704], [-2.897, 0.358, 8.704], [0.0, 0.358, 8.704], [-11.588, 1.861, 10.395], [-8.688, 1.86, 10.409], [-5.792, 1.863, 10.416], [-2.894, 1.864, 10.405], [0.003, 1.864, 10.39], [-11.587, 4.081, 10.38], [-8.69, 4.082, 10.387], [-5.794, 4.085, 10.392], [-2.899, 4.086, 10.386], [0.0, 4.083, 10.378], [-11.588, 7.101, 10.381], [-8.688, 7.099, 10.391], [-5.793, 7.099, 10.391], [-2.899, 7.102, 10.385], [0.001, 7.103, 10.377], [-10.143, 5.585, 11.214], [-7.242, 5.588, 11.231], [-4.342, 5.593, 11.228], [-1.445, 5.592, 11.209], [-13.036, 5.591, 11.203], [-10.14, 3.364, 11.222], [-7.243, 3.37, 11.232], [-4.343, 3.375, 11.23], [-1.447, 3.372, 11.216], [-13.039, 3.368, 11.208], [-10.141, 0.355, 11.222], [-7.241, 0.354, 11.236], [-4.346, 0.356, 11.232], [-1.446, 0.36, 11.212], [-13.038, 0.36, 11.212], [-10.151, 1.855, 12.923], [-7.244, 1.857, 12.92], [-4.33, 1.866, 12.917], [-1.429, 1.865, 12.906], [-13.045, 1.86, 12.905], [-10.145, 4.059, 12.896], [-7.251, 4.071, 12.914], [-4.334, 4.079, 12.917], [-1.442, 4.079, 12.891], [-13.034, 4.076, 12.874], [-10.158, 7.097, 12.896], [-7.232, 7.1, 12.921], [-4.338, 7.116, 12.919], [-1.441, 7.112, 12.877], [-13.042, 7.113, 12.882], [-11.604, 5.577, 13.607], [-8.716, 5.579, 13.629], [-5.783, 5.581, 13.662], [-2.871, 5.606, 13.618], [-14.474, 5.595, 13.612], [-11.605, 3.378, 13.679], [-8.699, 3.388, 13.735], [-5.796, 3.372, 13.697], [-2.879, 3.382, 13.717], [-14.474, 3.41, 13.662], [-11.606, 0.336, 13.699], [-8.704, 0.324, 13.672], [-5.79, 0.348, 13.759], [-2.869, 0.355, 13.697], [-14.49, 0.315, 13.687], [-3.024, 6.889, 15.844], [-4.679, 9.324, 15.608], [-7.823, 6.742, 15.761], [-6.193, 11.754, 15.852], [-9.399, 9.388, 15.539], [-12.682, 6.738, 15.72], [-10.979, 11.868, 15.829], [-14.328, 9.307, 15.422], [-1.35, 11.908, 15.67], [-0.585, 6.938, 15.765], [-2.335, 9.345, 15.394], [-5.452, 6.905, 15.858], [-3.787, 11.822, 15.7], [-7.031, 9.254, 15.637], [-10.246, 6.975, 15.496], [-8.593, 11.706, 15.856], [-11.796, 9.316, 15.299], [-13.378, 11.65, 15.56], [-1.445, 8.19, 17.68], [-2.875, 10.571, 17.664], [-6.268, 8.125, 17.774], [-4.56, 13.059, 17.771], [-7.706, 10.522, 17.76], [-11.091, 8.12, 17.628], [-9.44, 13.117, 17.726], [-12.544, 10.515, 17.646], [-14.219, 13.028, 17.704], [-2.121, 13.091, 17.796], [-3.865, 8.144, 17.735], [-7.012, 13.049, 17.812], [-5.275, 10.553, 17.755], [-8.678, 8.126, 17.668], [-11.842, 13.069, 17.837], [-10.121, 10.553, 17.732], [-13.518, 8.112, 17.663], [-0.461, 10.56, 17.645], [-2.95, 6.864, 19.778], [-4.559, 9.35, 19.778], [-7.778, 6.864, 19.778], [-6.169, 11.835, 19.778], [-9.388, 9.35, 19.778], [-12.607, 6.864, 19.778], [-10.997, 11.835, 19.778], [-14.216, 9.35, 19.778], [-1.34, 11.835, 19.778], [-0.535, 6.864, 19.778], [-2.145, 9.35, 19.778], [-5.364, 6.864, 19.778], [-3.754, 11.835, 19.778], [-6.973, 9.35, 19.778], [-10.193, 6.864, 19.778], [-8.583, 11.835, 19.778], [-11.802, 9.35, 19.778], [-13.412, 11.835, 19.778], [-1.34, 8.107, 21.833], [-2.95, 10.592, 21.833], [-6.169, 8.107, 21.833], [-4.559, 13.078, 21.833], [-7.778, 10.592, 21.833], [-10.997, 8.107, 21.833], [-9.388, 13.078, 21.833], [-12.607, 10.592, 21.833], [-14.217, 13.078, 21.833], [-2.145, 13.078, 21.833], [-3.754, 8.107, 21.833], [-6.973, 13.078, 21.833], [-5.364, 10.592, 21.833], [-8.583, 8.107, 21.833], [-11.802, 13.078, 21.833], [-10.193, 10.592, 21.833], [-13.412, 8.107, 21.833], [-0.535, 10.592, 21.833]]}, "structure_relaxed_by_DFT": {"cell_angstrom": [[0.0, 7.457, 0.0], [-14.486, 0.0, 0.0], [0.0, 0.0, 27.333]], "elements": ["Re", "Re", "Re", "Re", "Re", "B", "B", "B", "B", "B", "B", "B", "B", "B", "B", "Re", "Re", "Re", "Re", "Re", "B", "B", "B", "B", "B", "B", "B", "B", "B", "B", "Re", "Re", "Re", "Re", "Re", "B", "B", "B", "B", "B", "B", "B", "B", "B", "B", "Re", "Re", "Re", "Re", "Re", "B", "B", "B", "B", "B", "B", "B", "B", "B", "B", "Re", "Re", "Re", "Re", "Re", "B", "B", "B", "B", "B", "B", "B", "B", "B", "B", "Re", "Re", "Re", "Re", "Re", "B", "B", "B", "B", "B", "B", "B", "B", "B", "B", "Re", "Re", "Re", "Re", "Re", "B", "B", "B", "B", "B", "B", "B", "B", "B", "B", "Re", "Re", "Re", "Re", "Re", "B", "B", "B", "B", "B", "B", "B", "B", "B", "B", "Zn", "Zn", "Zn", "Zn", "Zn", "Zn", "Zn", "Zn", "Zn", "Cu", "Cu", "Cu", "Cu", "Cu", "Cu", "Cu", "Cu", "Cu", "Zn", "Zn", "Zn", "Zn", "Zn", "Zn", "Zn", "Zn", "Zn", "Cu", "Cu", "Cu", "Cu", "Cu", "Cu", "Cu", "Cu", "Cu", "Zn", "Zn", "Zn", "Zn", "Zn", "Zn", "Zn", "Zn", "Zn", "Cu", "Cu", "Cu", "Cu", "Cu", "Cu", "Cu", "Cu", "Cu", "Zn", "Zn", "Zn", "Zn", "Zn", "Zn", "Zn", "Zn", "Zn", "Cu", "Cu", "Cu", "Cu", "Cu", "Cu", "Cu", "Cu", "Cu"], "positions_angstrom": [[-11.588, 1.864, 5.502], [-8.69, 1.864, 5.502], [-5.793, 1.864, 5.502], [-2.896, 1.864, 5.502], [-14.485, 1.864, 5.502], [-11.588, 4.072, 5.5], [-8.69, 4.072, 5.5], [-5.793, 4.072, 5.5], [-2.896, 4.072, 5.5], [-14.485, 4.072, 5.5], [-11.588, 7.113, 5.502], [-8.69, 7.113, 5.502], [-5.793, 7.113, 5.502], [-2.896, 7.113, 5.502], [-14.485, 7.113, 5.502], [-10.14, 5.592, 6.213], [-7.242, 5.592, 6.213], [-4.345, 5.592, 6.213], [-1.448, 5.592, 6.213], [-13.037, 5.592, 6.213], [-10.139, 3.374, 6.113], [-7.242, 3.374, 6.113], [-4.345, 3.374, 6.113], [-1.447, 3.374, 6.113], [-13.036, 3.374, 6.113], [-10.139, 0.354, 6.113], [-7.242, 0.354, 6.113], [-4.345, 0.354, 6.113], [-1.447, 0.354, 6.113], [-13.036, 0.354, 6.113], [-10.14, 1.864, 7.865], [-7.243, 1.864, 7.865], [-4.346, 1.864, 7.865], [-1.448, 1.864, 7.865], [-13.037, 1.864, 7.865], [-10.14, 4.079, 7.872], [-7.243, 4.079, 7.872], [-4.346, 4.079, 7.872], [-1.448, 4.079, 7.872], [-13.037, 4.079, 7.872], [-10.14, 7.106, 7.872], [-7.243, 7.106, 7.872], [-4.346, 7.106, 7.872], [-1.448, 7.106, 7.872], [-13.037, 7.106, 7.872], [-11.589, 5.593, 8.704], [-8.692, 5.593, 8.704], [-5.794, 5.593, 8.704], [-2.897, 5.593, 8.704], [0.0, 5.593, 8.704], [-11.589, 3.37, 8.704], [-8.692, 3.37, 8.704], [-5.794, 3.37, 8.704], [-2.897, 3.37, 8.704], [0.0, 3.37, 8.704], [-11.589, 0.358, 8.704], [-8.692, 0.358, 8.704], [-5.794, 0.358, 8.704], [-2.897, 0.358, 8.704], [0.0, 0.358, 8.704], [-11.587, 1.864, 10.414], [-8.688, 1.864, 10.428], [-5.793, 1.864, 10.436], [-2.897, 1.865, 10.424], [0.002, 1.865, 10.409], [-11.584, 4.086, 10.378], [-8.688, 4.087, 10.388], [-5.793, 4.088, 10.394], [-2.9, 4.089, 10.386], [0.0, 4.087, 10.375], [-11.586, 7.098, 10.378], [-8.686, 7.097, 10.389], [-5.793, 7.098, 10.394], [-2.901, 7.099, 10.386], [0.001, 7.1, 10.375], [-10.142, 5.591, 11.227], [-7.241, 5.593, 11.249], [-4.343, 5.594, 11.247], [-1.444, 5.594, 11.222], [-13.036, 5.594, 11.214], [-10.138, 3.369, 11.23], [-7.242, 3.375, 11.243], [-4.344, 3.377, 11.241], [-1.446, 3.374, 11.216], [-13.037, 3.373, 11.205], [-10.14, 0.354, 11.221], [-7.239, 0.353, 11.245], [-4.346, 0.354, 11.246], [-1.445, 0.356, 11.213], [-13.037, 0.359, 11.214], [-10.153, 1.862, 12.918], [-7.246, 1.862, 12.928], [-4.329, 1.866, 12.924], [-1.431, 1.868, 12.897], [-13.042, 1.866, 12.9], [-10.142, 4.072, 12.911], [-7.251, 4.082, 12.929], [-4.336, 4.084, 12.937], [-1.441, 4.081, 12.897], [-13.031, 4.082, 12.877], [-10.154, 7.1, 12.903], [-7.229, 7.102, 12.937], [-4.341, 7.108, 12.939], [-1.442, 7.11, 12.887], [-13.04, 7.112, 12.891], [-11.605, 5.585, 13.609], [-8.716, 5.585, 13.631], [-5.786, 5.591, 13.659], [-2.867, 5.602, 13.624], [-14.474, 5.602, 13.608], [-11.601, 3.389, 13.692], [-8.697, 3.396, 13.749], [-5.801, 3.383, 13.713], [-2.874, 3.388, 13.73], [-14.47, 3.409, 13.662], [-11.604, 0.338, 13.7], [-8.701, 0.329, 13.686], [-5.787, 0.35, 13.789], [-2.869, 0.345, 13.702], [-14.49, 0.322, 13.687], [-3.054, 6.887, 15.838], [-4.673, 9.31, 15.617], [-7.848, 6.767, 15.753], [-6.17, 11.756, 15.84], [-9.389, 9.378, 15.53], [-12.707, 6.74, 15.711], [-10.953, 11.853, 15.802], [-14.32, 9.324, 15.448], [-1.329, 11.923, 15.668], [-0.624, 6.988, 15.717], [-2.328, 9.352, 15.382], [-5.478, 6.916, 15.846], [-3.753, 11.779, 15.69], [-7.02, 9.279, 15.634], [-10.277, 7.001, 15.487], [-8.566, 11.691, 15.832], [-11.803, 9.318, 15.316], [-13.362, 11.638, 15.541], [-1.445, 8.198, 17.664], [-2.888, 10.558, 17.657], [-6.28, 8.123, 17.756], [-4.571, 13.044, 17.742], [-7.722, 10.528, 17.748], [-11.095, 8.116, 17.62], [-9.452, 13.116, 17.699], [-12.561, 10.51, 17.635], [-14.228, 13.043, 17.672], [-2.129, 13.086, 17.773], [-3.868, 8.13, 17.718], [-7.023, 13.048, 17.774], [-5.292, 10.534, 17.72], [-8.69, 8.135, 17.644], [-11.855, 13.056, 17.802], [-10.145, 10.545, 17.701], [-13.514, 8.115, 17.646], [-0.477, 10.58, 17.639], [-2.962, 6.86, 19.74], [-4.572, 9.345, 19.74], [-7.791, 6.86, 19.74], [-6.181, 11.831, 19.74], [-9.401, 9.345, 19.74], [-12.62, 6.86, 19.74], [-11.01, 11.831, 19.74], [-14.229, 9.345, 19.74], [-1.353, 11.831, 19.74], [-0.548, 6.86, 19.74], [-2.158, 9.345, 19.74], [-5.377, 6.86, 19.74], [-3.767, 11.831, 19.74], [-6.986, 9.345, 19.74], [-10.205, 6.86, 19.74], [-8.596, 11.831, 19.74], [-11.815, 9.345, 19.74], [-13.424, 11.831, 19.74], [-1.353, 8.103, 21.795], [-2.962, 10.588, 21.795], [-6.182, 8.103, 21.795], [-4.572, 13.074, 21.795], [-7.791, 10.588, 21.795], [-11.01, 8.103, 21.795], [-9.401, 13.074, 21.795], [-12.62, 10.588, 21.795], [-14.229, 13.074, 21.795], [-2.158, 13.074, 21.795], [-3.767, 8.102, 21.795], [-6.986, 13.074, 21.795], [-5.377, 10.588, 21.795], [-8.596, 8.102, 21.795], [-11.815, 13.074, 21.795], [-10.205, 10.588, 21.795], [-13.424, 8.102, 21.795], [-0.548, 10.588, 21.795]]}, "work_of_adhesion_is_capped": "The calculated work to part is larger than the metal's own work of cohesion, so the work of adhesion is the latter. The work to part is the interface's, and a margin of under about 0.1 J/m² doesn't settle which would break first.", "run_times": ["search of a film's placings with PET-MAD (192 atoms): 109 s on 16 vCPUs (Intel Xeon).", "r²SCAN+rVV10 relaxation of a slab, 5 runs (72 to 192 atoms): 79 to 760 s each on 16 vCPUs (AMD EPYC, Intel Xeon)."]}